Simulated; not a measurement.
{"formula": "AgAlSiO4", "space_group": "I-4", "property": "refractive index and optical absorption", "method": {"name": "r²SCAN by independent particles, moved to HSE06's gap, without excitons, local fields, phonons or spin–orbit coupling", "program": "dft", "known_error": "In our tests on 54 crystals with direct gaps over 1.2 eV, it missed the refractive index measured below the gap by 3% on average, while Abbe numbers were about a quarter too high, and absorption near the edge was often only half the measured."}, "notes": ["The remaining notes are on the crystal's structure and ground state.", "r²SCAN puts Cu's and Ag's filled d levels too high, so such a compound's gap is typically 0.8 to 1.5 eV too narrow, and can close."], "caution": "Some of these results are doubtful; see the notes after them.", "values": {"refractive_index_at_long_wavelengths": 1.64, "electronic_permittivity": 2.7, "refractive_index_at_589_nm": 1.66, "birefringence_at_long_wavelengths": 0.003, "birefringence_at_589_nm": 0.003, "abbe_number": 56, "onset_of_direct_absorption_at_1_per_μm_eV": 4.89, "onset_above_band_gap_eV": 0.83, "onset_of_direct_absorption_at_10_per_μm_eV": 7.09, "direct_absorption_at_589_nm_per_μm": 0, "efficiency_of_an_ideal_solar_cell_0.5_μm_thick_by_direct_absorption_percent": 0.0}, "structure": {"cell": {"a": 4.991, "c": 7.614}, "sites": [["Ag", "2a", 0, 0, 0], ["Al", "2b", 0, 0, 0.5], ["Si", "2c", 0, 0.5, 0.25], ["O", "8g", 0.1246, 0.2633, 0.3716]], "relaxed_in": "r²SCAN", "starting_structure": "a calculated one from the Alexandria database"}, "ground_state": {"method": "r²SCAN", "program": "dft", "energy_above_hull_meV_per_atom": 30, "magnetic_order": "none"}, "notes_on_the_results": {"notes": ["Every transition is moved up by 1.41 eV, which makes the least direct gap 4.58 eV, as in HSE06. The band gap in HSE06 is 4.06 eV, and without phonons nothing is absorbed between the two.", "The transition across r²SCAN's least direct gap, at Γ, is weak: its Kane energy 2|p|²/m is 0.13 eV, as a mean over polarisations (0.00 across c and 0.40 along c). The first transition at that point whose mean Kane energy is 1 eV or more lies 2.26 eV higher.", "Direct absorption that is under 1 per μm, but can still matter in a thick piece, begins at the least direct gap of 4.58 eV.", "Some polarisation reaches 1 per μm at 4.65 eV, and at 4.91 eV all of them do, a spread of 0.27 eV. By axis, it is first reached at 4.91 eV across c and 4.65 eV along c.", "Up to 12 eV, the mean ε₂, smoothed, has a peak of 2.8 at 10.7 eV.", "Spin–orbit coupling, which is left out, narrows the band gap by 0.07 eV, and may move the onsets by as much.", "The onsets share the error of HSE06's gap. In our tests on crystals other than halides to which it gave 4 to 6 eV, HSE06 missed 14 measured band gaps by 0.4 eV on average, nearly always too narrow, and 28 edges of absorption by as much, either way."]}, "run_times": {"this_property": ["HSE06 single point with band energies (7 atoms, 5×5×5 k-mesh, bands at 5 k-points): 17 s on 16 vCPUs (AMD EPYC).", "r²SCAN single point with independent-particle optics, 2 runs (7 atoms, 6×6×6 k-mesh): 10 s (1 k-point for the optics, 12 empty bands) and 84 s (22 empty bands) on 4 vCPUs (AMD EPYC).", "Together these used 11 vCPU-minutes."]}}